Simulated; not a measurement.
{"formula": "Rb3MgHg2F9", "space_group": "P-3m1", "property": "orbital make-up of the electronic states", "method": {"name": "r²SCAN, with Löwdin's projections of the states", "program": "our DFT code", "known_error": "In our tests on 61 crystals, our DFT code and VASP agreed within 0.05 eV on a centre and 1 point on a share nine times in ten, but another choice of orbitals often changes a share by 10 to 60% of itself, and typically moves a centre by 0.1 eV, or by 0.3 for an early metal's d and 0.7 for a metal's p."}, "notes": ["Our DFT code projects the states on free atoms' orbitals, made orthogonal by Löwdin's method, and our own script averages over energy, so counts and shares are approximate.", "A shell's centre is the mean energy of the middle 80% of its filled states, over all its element's atoms, and its marks are the means around their 10% and 90% points. Its count includes its share of the bonds, so a formally empty shell has one too.", "What a shell has below the lowest energy that is counted, as in the 2s bands of N, O and F, is left out, so its count can be short.", "Energies are from the valence-band top, and states are counted down to −12 eV, or −17 for Rb 4p and Hg 5d. A shell may have gaps between its marks, so its centre is a mean and needn't be a level. Weight in a distant band can pull a mark far out, and the centre too.", "The shares of the highest filled and the lowest empty state are means over any states that are degenerate with them. Those within 0.3 eV can differ, since a flatter band nearby can outweigh that state.", "These states are calculated without spin–orbit coupling, which would split Hg 5d and Rb 4p.", "The remaining notes are on the crystal's structure and ground state.", "The gap of a halide in r²SCAN is typically 25 to 35% too narrow, by our tests.", "With spin–orbit coupling a gap in r²SCAN is usually too narrow, so it needn't be nearer the real one than the gap without."], "caution": "Some of these results are doubtful; see the notes after them.", "values": {"filled_shells": {"Rb 4p": {"electrons_per_atom": 6.0, "centre_eV": -8.3, "lower_mark_eV": -8.4, "upper_mark_eV": -8.2}, "Hg 5d": {"electrons_per_atom": 9.9, "centre_eV": -3.99, "lower_mark_eV": -5.4, "upper_mark_eV": -1.2}, "F 2p": {"electrons_per_atom": 5.8, "centre_eV": -2.35, "lower_mark_eV": -4.6, "upper_mark_eV": -1.3}}, "shares_within_0.3_eV_of_the_valence_band_top_percent": {"F 2p": 62, "Hg 5d": 36, "the rest": 1}, "shares_within_0.3_eV_of_the_conduction_band_bottom_percent": {"F 2p": 11, "the rest": 89}, "shares_of_the_highest_filled_state_percent": {"F 2p": 63, "Hg 5d": 36, "the rest": 1}, "shares_of_the_lowest_empty_state_percent": {"F 2p": 8, "the rest": 92}}, "structure": {"cell": {"a": 6.16, "c": 7.574}, "sites": [["Rb", "1a", 0, 0, 0], ["Rb", "2d", "1/3", "2/3", 0.3269], ["Mg", "1b", 0, 0, 0.5], ["Hg", "2d", "1/3", "2/3", 0.8121], ["F", "3e", 0.5, 0, 0], ["F", "6i", 0.1528, 0.8472, 0.6508]], "relaxed_in": "r²SCAN", "starting_structure": "a calculated one from the Alexandria database"}, "ground_state": {"method": "r²SCAN", "program": "our DFT code", "energy_above_hull_meV_per_atom": 4, "magnetic_order": "none"}, "notes_on_the_results": {"notes": ["The highest energy at which Rb 4p holds most of the states is −8.10 eV, and the next band begins 2.30 eV above that.", "The rest of the states lies in shells that aren't named, such as most elements' outer s, or in no orbital, as between the atoms. At the conduction-band bottom it is so large that the named shells are a poor description. Most metals' empty p shells aren't projected on, so their neighbours' counts and shares take in part of that weight."]}, "run_times": {"this_property": ["Our DFT code, r²SCAN single point with density of states (15 atoms, 100 k-points, 968-point k-mesh for the density of states): 26 s on 16 vCPUs (Intel Xeon)."]}}